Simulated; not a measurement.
{"formula": "Y4FeZn", "space_group": "C2/c", "property": "electric field gradients and quadrupole couplings", "method": {"name": "r²SCAN", "program": "dft", "known_error": "In our tests on 74 crystals, none a known magnet or with a U, 83 quadrupole couplings lay typically 10% from the measured ones, but small ones can be far off, and in four salts with nearly degenerate d orbitals Fe's Mössbauer splittings were mostly 1.6 to 3 times too large."}, "notes": ["The gradients are for atoms at rest. Vzz is the tensor's principal value of largest size. A coupling is the size of eQVzz/h, for the isotope's tabulated quadrupole moment Q (Stone, IAEA, INDC(NDS)-0833, 2021). A site's number counts its element's sites in the structure's order.", "The remaining notes are on the crystal's structure and ground state.", "r²SCAN puts the magnetic metals Cr, Fe and Co too low in energy beside many of their compounds, so one that has been made can seem unstable, most of all where that element is among its competing phases.", "r²SCAN can give a metal moments that are too large, or that the real one lacks, and can choose the wrong order."], "caution": "Some of these results are doubtful; see the notes after them.", "structure": {"cell": {"a": 8.376, "b": 12.513, "c": 6.21, "beta": 105.4}, "sites": [["Y", "8f", 0.1024, 0.1745, 0.0392], ["Y", "8f", 0.2078, 0.4213, 0.4108], ["Fe", "4e", 0, 0.0018, 0.25], ["Zn", "4e", 0, 0.628, 0.25]], "relaxed_in": "r²SCAN", "starting_structure": "a calculated one from the Alexandria database"}, "values": {"sites": {"Y1": {"Vzz_1e21_V_per_m2": 5.67, "asymmetry": 0.35}, "Y2": {"Vzz_1e21_V_per_m2": -3.78, "asymmetry": 0.49}, "Fe": {"Vzz_1e21_V_per_m2": -2.71, "asymmetry": 0.39}, "Zn": {"Vzz_1e21_V_per_m2": 2.21, "asymmetry": 0.81, "Vzz_axis": "at 61° to its shortest bond (to Y)", "isotope": "67Zn", "quadrupole_coupling_size_MHz": 6.52, "highest_NQR_line_MHz": 1.78}}}, "ground_state": {"method": "r²SCAN", "program": "dft", "energy_above_hull_meV_per_atom": 109, "magnetic_order": "antiferromagnetic"}, "notes_on_the_results": {"notes": ["At Y1, Y2 and Fe, a coarser mesh of k-points may change the gradient by up to a quarter, or by 0.04 × 10²¹ V/m² where it is small.", "The gradients are those of the magnetic state, whose order, uneven filling of the orbitals or slight distortion can give a site a gradient or an asymmetry that the structure's symmetry forbids. Where it makes a site's atoms differ, the largest is given. Vzz runs from +5.49 to +5.67 at Y1 and from −3.78 to −3.22 at Y2. An NQR line leaves out the hyperfine field of that order, which would split it.", "Where the asymmetry is near 1, Vzz's sign and axis say little.", "The remaining notes are on the crystal's structure and ground state.", "In its magnetic order, a distortion shifts atoms by up to 0.02 Å, which is averaged out in the structure that is given."]}, "run_times": {"this_property": ["r²SCAN single point with electric field gradients, 2 runs (24 atoms, spin-polarised): 2.6 min (144 k-points) and 7.0 min (320 k-points) on 16 vCPUs (AMD EPYC)."]}}